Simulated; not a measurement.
{"formula": "PbAcAg2F8", "space_group": "P-1", "property": "magnetic ground state among collinear orders", "method": {"name": "r²SCAN", "program": "dft", "known_error": "On oxides and halides that come out as metals without a U in our tests, it told rightly whether a magnet has a net moment or is an antiferromagnet in 25 of 44, and gave moments to 32 of 38 that have no magnetic order."}, "notes": ["The moments are spins alone, and a site's is that within a sphere whose radius is about 0.4 of its atom's shortest bond.", "A label such as F1 counts that element's sites, in the structure's order.", "The values with spin–orbit coupling rest on a further run, with no atom moved and the spins started along c. All the others leave it out.", "Without a U, r²SCAN can turn an insulating oxide or halide with moments into a metal.", "r²SCAN can give a metal moments that are too large, or that the real one lacks, and can choose the wrong order."], "caution": "Some of these results are doubtful; see the notes after them.", "structure": {"cell": {"a": 4.21, "b": 5.677, "c": 8.345, "alpha": 84.69, "beta": 89.88, "gamma": 84.81}, "sites": [["Ag", "2i", 0.4815, 0.4883, 0.2302], ["Pb", "1a", 0, 0, 0], ["Ac", "1b", 0, 0, 0.5], ["F", "2i", 0.0505, 0.749, 0.7645], ["F", "2i", 0.059, 0.747, 0.2734], ["F", "2i", 0.4614, 0.2541, 0.9798], ["F", "2i", 0.4655, 0.2444, 0.4645]], "relaxed_in": "r²SCAN", "starting_structure": "a calculated one from the Alexandria database"}, "values": {"magnetic_order": "ferromagnetic", "kind_of_order_is_decided_in_this_method": false, "net_moment_μB_per_formula_unit": 1.0, "magnetisation_T": 0.059, "site_moments_μB": {"Ag": 0.32, "F1": 0.03, "F2": 0.04, "F3": 0.06, "F4": 0.03}, "spin_polarisation_at_fermi_level_percent": -100, "whole_band_gap_of_the_insulating_spin_eV": 4.32, "with_spin_orbit": {"sizes_of_spin_moments_μB": {"Ag": 0.31}, "net_spin_moment_μB_per_formula_unit": 0.98}, "without_it_on_the_same_k_points": {"sizes_of_spin_moments_μB": {"Ag": 0.32}, "net_spin_moment_μB_per_formula_unit": 1.0}, "list_of_orders": [{"order": "parallel spins", "energy_meV_per_magnetic_atom": 0}, {"order": "spins opposed in none of the Ag–Ag pairs at 3.84 Å, none at 4.21 Å, all at 4.52 Å and none at 5.68 Å", "energy_meV_per_magnetic_atom": 2.3}, {"order": "spins opposed in none of the Ag–Ag pairs at 3.84 Å, all at 4.21 Å, none at 4.52 Å and all at 5.68 Å", "energy_meV_per_magnetic_atom": 5.0}, {"order": "spins opposed in none of the Ag–Ag pairs at 3.84 Å, all at 4.21 Å, all at 4.52 Å and all at 5.68 Å", "energy_meV_per_magnetic_atom": 5.1}, {"order": "spins opposed in all of the Ag–Ag pairs at 3.84 Å, all at 4.21 Å, all at 4.52 Å and none at 5.68 Å", "energy_meV_per_magnetic_atom": 7.5}]}, "ground_state": {"method": "r²SCAN", "program": "dft", "energy_above_hull_meV_per_atom": 74}, "notes_on_the_results": {"notes": ["By their coarse meshes of k-points, the list's energies can be several meV off.", "The polarisation is averaged over about 0.1 eV, and is negative since it favours the minority spin.", "The magnetic order is undecided, since the lowest states are too close to rank with confidence. One of them has opposed spins and no net moment, and the values are for another.", "This is the lowest state found from 17 collinear starts. The list's distances and energies, per Ag, are from rougher runs with fewer k-points, on the structure relaxed from parallel spins. With the two compared states relaxed and with the full k-points, the best other state lies 2.2 meV per Ag higher. The list leaves out further states, from +5.7 up.", "The ground state's Fermi level lies about 0.2 eV above a gap of about 0.4 eV, with 1 electron between them for every 12 atoms, and about 0.1 eV below a gap of about 3.6 eV, with 1 hole between them for every 12 atoms. It is a half-metal, with its gap in the majority spin."]}}